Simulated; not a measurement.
{"material": "amorphous Si₅₃N₂₆H₁₃O₈ at 2.185 g/cm³", "nominal_atomic_percent": {"H": 13.0, "N": 26.0, "O": 8.0, "Si": 53.0}, "how_its_cells_were_made": "Learned potentials (NEPs) cooled 6 melts of about 108 atoms (starting temperature 3500 to 4000 K) at 7.6 to 34 K/ps, at the stated density. Of several coolings of each, the amorphous one of lowest energy was annealed by the learned potential PET-MAD. The amorphous ones were 6 from NEP89. VASP, in r²SCAN+rVV10 without spin, then relaxed each glass's atoms at 0 K. Springs hindered gas molecules from forming while it was hot, and O from bonding to C or H. The density is an input. So fast a quench leaves far more dangling bonds than a real film has, and the composition may really crystallise or unmix.", "cell": "Number 2 of 6. One cell's values scatter about the glass's.", "atoms_in_the_cell": {"H": 15, "N": 29, "O": 9, "Si": 59}, "structure": {"method": "A learned potential's quench, last relaxed in r²SCAN+rVV10 by our DFT code.", "cubic_cell_side_angstrom": 11.909, "positions_angstrom": {"H": [[7.13, 2.0, 3.58], [7.34, 6.07, 9.1], [3.1, 8.15, 11.6], [1.05, 0.53, 7.49], [2.43, 3.23, 8.11], [3.34, 11.09, 7.65], [1.37, 3.14, 4.8], [0.73, 9.15, 3.16], [3.64, 2.57, 6.2], [5.7, 3.75, 5.81], [2.34, 3.22, 2.42], [6.02, 6.11, 5.98], [11.69, 2.55, 1.17], [11.64, 3.25, 2.78], [0.43, 1.01, 3.2]], "N": [[11.77, 10.14, 7.17], [9.65, 7.27, 8.84], [3.89, 1.12, 2.05], [9.98, 9.61, 4.57], [6.3, 6.91, 5.43], [10.83, 8.01, 11.41], [2.21, 8.76, 6.99], [4.33, 9.77, 5.58], [5.64, 11.81, 4.27], [11.12, 0.34, 5.6], [1.43, 0.82, 3.17], [11.52, 7.31, 6.52], [8.91, 10.43, 7.11], [6.24, 11.34, 7.06], [7.18, 9.54, 5.31], [9.04, 7.45, 6.0], [2.33, 6.21, 5.94], [7.17, 8.45, 7.89], [0.45, 8.02, 9.06], [3.27, 10.55, 3.18], [9.88, 10.17, 1.67], [8.39, 0.15, 4.88], [10.28, 0.26, 3.05], [7.53, 11.67, 2.21], [0.88, 5.44, 8.17], [0.77, 5.84, 10.92], [1.86, 11.11, 5.47], [0.47, 10.14, 3.17], [10.3, 9.9, 9.44]], "O": [[7.92, 4.79, 1.2], [6.67, 6.45, 2.75], [1.5, 5.85, 3.42], [2.61, 8.11, 4.03], [11.15, 7.34, 3.87], [10.22, 5.31, 11.9], [4.21, 6.03, 3.87], [5.14, 8.44, 3.38], [0.01, 6.7, 1.5]], "Si": [[10.8, 8.3, 9.72], [9.67, 9.14, 0.3], [6.38, 4.65, 10.13], [3.78, 3.82, 10.87], [7.73, 7.92, 11.72], [7.24, 11.04, 10.14], [5.08, 5.67, 11.79], [3.84, 9.18, 4.02], [3.64, 1.4, 10.52], [1.19, 3.78, 8.71], [6.28, 1.12, 7.61], [9.92, 6.62, 7.27], [5.91, 1.07, 9.88], [9.45, 4.23, 0.99], [5.6, 6.94, 3.86], [0.76, 5.75, 6.49], [10.36, 10.73, 7.94], [9.95, 0.95, 4.64], [11.85, 6.13, 3.01], [4.94, 2.95, 6.82], [1.43, 4.15, 10.97], [10.32, 1.08, 8.54], [11.4, 2.83, 7.61], [2.27, 1.78, 2.05], [7.93, 7.51, 9.22], [8.31, 2.31, 8.21], [7.54, 2.65, 10.43], [0.18, 3.61, 5.57], [0.49, 11.6, 6.38], [10.82, 1.05, 10.82], [3.32, 7.39, 6.87], [10.4, 8.04, 5.13], [4.68, 0.91, 0.51], [0.59, 8.64, 7.45], [9.19, 11.86, 1.72], [1.74, 11.15, 3.75], [6.92, 6.07, 1.18], [10.71, 10.45, 3.18], [1.32, 6.55, 9.42], [9.86, 3.32, 4.94], [0.78, 2.11, 0.15], [10.56, 4.25, 2.99], [7.38, 8.03, 6.16], [11.4, 6.45, 11.9], [4.39, 7.77, 10.94], [9.51, 4.18, 7.14], [7.38, 10.24, 7.95], [9.14, 2.01, 0.17], [2.95, 10.26, 6.49], [6.08, 9.51, 11.5], [4.55, 11.64, 2.89], [3.65, 6.6, 9.02], [6.12, 11.13, 1.29], [7.17, 0.53, 3.75], [8.69, 10.44, 5.42], [5.81, 10.63, 5.55], [4.6, 4.44, 8.71], [9.61, 10.87, 10.7], [2.7, 6.49, 4.3]]}}, "density": {"method": "It's an input.", "g_per_cm3": 2.19}, "pressure": {"method": "The static pressure at that density, in r²SCAN+rVV10 by our DFT code.", "known_error": "It was within 1.5 GPa of VASP's in 19 films. It depends on the quench, and isn't a prediction of a deposited film's stress.", "gpa": -0.1}, "thermal_conductivity": {"method": "Calculated by the harmonic theory of Allen and Feldman, in r²SCAN+rVV10 without spin, by our plane-wave PAW DFT code. That relaxed the cell's atoms again at its volume, to 0.003 eV/Å, and found its force constants by perturbation theory, at 500 eV and the k-point (¼, ¼, ¼). They were interpolated to 4×4×4 wavevectors. The long-ranged forces of the Born charges are left out in this cell, where the filled and empty levels at that k-point, which may be a defect's, lie within 0.5 eV, and the levels there are smeared by 0.05 eV. A mode's diffusivity sums its couplings to the others by the heat flux, and we gave that sum's delta function a Gaussian's standard deviation of 1.4 meV, which is four spacings of the lower half of the modes. The modes have Bose–Einstein statistics, and the structure is frozen at every temperature. Anharmonicity, the long free paths of sound waves, any electrons' heat and a film's interfaces are left out.", "known_error": "It failed its check, and can read far too low. For 17 films of silicon nitride, silicon and carbon at room temperature, it gave a median 0.7 of the measured value, and 0.4 to 1.0 for eight in ten. It told them apart no better than one constant does. Hydrogenated silicon came out at a third of the measured value, and a bulk diamond-like carbon at under a tenth. Three carbon films read 0.8 to 1.5 at room temperature, and 0.4 to 0.9 at 100 K.", "at_300_k_w_per_m_k": 0.633, "along_x_y_and_z_at_300_k_w_per_m_k": [0.699, 0.523, 0.677], "by_temperature_w_per_m_k": {"100 K": 0.327, "150 K": 0.457, "200 K": 0.541, "250 K": 0.596, "300 K": 0.633, "400 K": 0.679, "500 K": 0.705, "600 K": 0.72}}, "run_times": ["r²SCAN+rVV10 relaxation, perturbation theory and Allen–Feldman sums in our DFT code (112 atoms): 511 s on 16 vCPUs (AMD EPYC)."]}